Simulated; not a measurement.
{"formula": "Sc2ZrNi9", "space_group": "R-3m", "property": "magnetic moments under pressure", "method": {"name": "r²SCAN, from cells of slightly less and more volume with the shape and atoms relaxed, at 0 K", "program": "dft", "known_error": "In our tests of r²SCAN on three strongly magnetic metals, the net moment's fall with pressure was within 12% of the measured one in two of them, but three times too small in YFe₂, and in 29 crystals whose d ln m/d ln V was 1 or more, another meta-GGA found no magnetic order in half, and typically differed by a factor of two in the rest."}, "caution": "The crystal's structure or ground state is in some doubt; see the notes after the results.", "structure": {"cell": {"a": 4.768, "c": 23.543}, "sites": [["Sc", "6c", 0, 0, 0.1392], ["Zr", "3a", 0, 0, 0], ["Ni", "3b", 0, 0, 0.5], ["Ni", "6c", 0, 0, 0.3338], ["Ni", "18h", 0.1652, 0.8348, 0.2497]], "relaxed_in": "r²SCAN", "starting_structure": "a calculated one from the Alexandria database"}, "values": {"log_moment_slope_with_log_volume": 3.19, "hydrostatic_bulk_modulus_GPa": 177}, "ground_state": {"method": "r²SCAN", "program": "dft", "energy_above_hull_meV_per_atom": 12, "magnetic_order": "ferromagnetic", "kind_of_order_is_decided_in_this_method": false}, "notes_on_the_results": {"notes": ["With 2% less and more volume (steps of 0.02 in ln V), and the shape and atoms relaxed, in the same magnetic order, the pressure changes by +3.69 and −3.37 GPa, which is a bulk modulus of 177 GPa. Each 1% of volume changes a by 0.33% and c by 0.34%.", "The integral of the spin density's size, which is 0.21 μB per atom, changes by −6.32% when squeezed and by +6.42% when stretched, so d ln m/d ln V is 3.19. The net moment changes by −0.057 and +0.053 μB per formula unit.", "The remaining notes are on the crystal's structure and ground state.", "The magnetic order is undecided, since the lowest states are too close to rank with confidence. DFT often gives a metal weak moments that the real one lacks, so this one's may not be real."]}, "run_times": {"this_property": ["r²SCAN relaxation in a fixed cell, 5 runs (12 atoms, 784 k-points, spin-polarised): from 32 s to 58 s (both of those: 3 steps) on 16 vCPUs, summing to 3.7 min."]}}